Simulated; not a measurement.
{"material": "Pm-3m RuAl(100) on P6₃/mmc AuSn(10-11)", "family": "joints between two conductors", "design": {"substrate": "AuSn", "film": "RuAl", "fit": 1}, "method": "One abrupt interface between two stoichiometric slabs in vacuum, at 0 K, with the film strained to the substrate. Indices are on the axes of each space group's standard setting. Each crystal was relaxed beforehand in r²SCAN+rVV10 in VASP. The learned potential PET-MAD ranked its faces and endings, and with D3 chose the arrangement, and but for magnetic metals and some other magnets set the film's thinning and inner displacements and each slab's far face, which DFT holds as they are. r²SCAN+rVV10 in our DFT code (PAW, 480 eV, dipole correction) relaxed up to 6 Å on each side of the interface, and the same atoms of each slab alone, for up to three pairs of endings. The values are those of the pair with the highest work of separation less the cost of its two cuts, which is the potential's less what the bare slabs gain in DFT.", "check_against_measurements": {"summary": "The works were compared with published values for 30 pairs. The 6 pairs of solid elements, whose values rest on estimated surface energies, were 0.27 J/m² off (root mean square), but the 24 of a metal on a carbide, nitride or boride, mostly measured as liquid drops and then raised by 28% (the median by which the solid metals' calculated surface energies exceed their liquids' measured surface tensions), were 1.3 J/m² too high on average, and their differences hardly beat predicting none (1.15 against 1.26 J/m²). The work functions of 41 faces, nearly all of elements, were 0.31 eV off, and 0.11 eV too low on average. Works between other compounds, and the distance, are unchecked. About a fifth of the library was added after this comparison: most of its magnets, ordered alloys and semimetals, every crystal of over 24 atoms, and those with Pr, Nd or a noble gas.", "properties": {"work of separation": {"bar": "missed, with an error in a change of 1.18 J/m², against a bar of 0.45 and 1.44 for predicting no change", "least_change_taken_as_resolved": "1.45 J/m²"}, "contact potential": {"bar": "missed, with an error in a change of 0.41 eV, against a bar of 0.30 and 0.82 for predicting no change", "least_change_taken_as_resolved": "0.45 eV"}}}, "warnings": ["Nothing tests how far the two crystals would react in time, or whether this interface could be grown. Other faces, endings or oxygen contents can give very different values."], "caution": "Some of these results are doubtful; see the notes after them.", "substrate": {"formula": "AuSn", "space_group": "P6_3/mmc", "lattice_lengths_A": [4.334, 4.334, 5.586], "face": "(10-11)", "cells_in_the_ending": 1, "outer_planes_before_relaxing": "AuSn, Sn at 0.5 Å, Au at 1.8 Å", "on_the_relaxed_bare_face": "each element's outermost atom lies at a depth of 0.0 Å for Sn and 0.4 Å for Au", "bare_work_function_eV": 4.4}, "film": {"formula": "RuAl", "space_group": "Pm-3m", "lattice_lengths_A": [2.979, 2.979, 2.979], "face": "(100)", "cells_in_the_ending": 1, "outer_planes_before_relaxing": "Ru, Al at 1.5 Å, Ru at 3.0 Å", "on_the_relaxed_bare_face": "each element's outermost atom lies at a depth of 0.0 Å for Ru and 1.5 Å for Al", "note": "The lattice lengths are the unstrained crystal's, and the bare levels the strained film's.", "bare_work_function_eV": 4.65}, "fit": "10 cells of RuAl(100) on 3 of AuSn(10-11), with [03-1] along [1-10-1], in 87.5 Å² and 128 atoms; the film is strained by +1.0% and −2.4% in the plane and +0.9% along its normal", "values": {"work_of_separation_J_per_m2": 3.95, "shortest_distance_across_A": 2.61, "contact_potential_eV": 0.25}, "standard_errors": {}, "definitions": {"work_of_separation_J_per_m2": "The energy to part the interface into two relaxed slabs, with the film still strained.", "shortest_distance_across_A": "The shortest distance between an atom of the substrate and one of the film.", "contact_potential_eV": "The film's work function less the substrate's, on the bare faces that join."}, "search": ["the learned potential PET-MAD, with D3's dispersion, relaxed 32 placings of 4 pairs of endings, and has a work of separation of 4.10 J/m² for this one", "AuSn ends, before relaxing and in one cell of its face, in AuSn, Sn at 0.5 Å, Au at 1.8 Å", "RuAl ends, before relaxing and in one cell of its face, in Ru, Al at 1.5 Å, Ru at 3.0 Å"], "other_endings": ["in the same DFT with AuSn ending in Au, AuSn at 1.4 Å, Sn at 1.8 Å, which ranks 0.16 J/m² behind: contact potential +0.31 eV and work of separation 3.79 J/m², with a bare work function of 4.34 eV for AuSn and Ru–Sn nearest across (its joined cell's furthest atom, of Au, moved 2.78 Å; less sure, for a rearranged joined cell, a rearranged bare slab and a slab that may have changed form)"], "bonding": "shortest distance across 2.61 Å (Ru–Sn, the film's atom first); contacts within 1.17 times their covalent radii and 0.7 Å of both atoms' shortest: Ru–Sn 27.4 per nm² at 2.61–2.85 Å, Ru–Au 18.3 per nm² at 2.77–2.96 Å, Al–Sn 1.1 per nm² at 3.02 Å", "structure": {"cell_A": [[-6.501, -6.73, 0.0], [6.501, -6.73, 0.0], [0.0, 0.0, 35.84]], "symbols": "Au Sn Au Sn Au Sn Au Sn Au Sn Au Sn Au Sn Au Sn Au Sn Au Sn Au Sn Au Sn Au Sn Au Sn Au Sn Au Sn Au Sn Au Sn Au Sn Au Sn Au Sn Au Sn Au Sn Au Sn Al Ru Al Ru Al Ru Al Ru Al Ru Al Ru Al Ru Al Ru Al Ru Al Ru Al Ru Al Ru Al Ru Al Ru Al Ru Al Ru Al Ru Al Ru Al Ru Al Ru Al Ru Al Ru Al Ru Al Ru Al Ru Al Ru Al Ru Al Ru Al Ru Al Ru Al Ru Al Ru Al Ru Al Ru Al Ru Al Ru Al Ru Al Ru Al Ru Al Ru", "substrate_atoms": 48, "positions_from_the_learned_potential_A": [[4.33, -8.03, 6.69], [-0.0, -5.54, 7.49], [-2.17, -3.86, 7.8], [-0.0, -2.07, 8.14], [-2.17, -6.19, 9.39], [-2.17, -3.68, 10.72], [0.0, -1.84, 10.94], [4.33, -6.71, 11.17], [0.0, -4.19, 12.49], [0.09, -1.57, 13.68], [-0.05, -6.28, 14.32], [-2.15, -4.25, 14.37], [-2.34, -3.21, 16.92], [1.61, -8.6, 17.26], [-1.1, -7.21, 16.99], [0.16, -4.71, 17.16], [-4.34, -8.03, 6.69], [4.33, -5.54, 7.49], [2.17, -3.86, 7.8], [-2.17, -8.8, 8.14], [2.16, -6.19, 9.39], [2.17, -3.68, 10.72], [-2.17, -8.57, 10.94], [-4.34, -6.71, 11.17], [-2.17, -10.92, 12.49], [-1.98, -8.07, 13.56], [4.44, -6.9, 14.52], [2.37, -5.01, 14.34], [-4.09, -9.1, 14.86], [5.31, -7.2, 17.14], [2.81, -5.89, 16.97], [-2.32, -9.98, 17.12], [-0.0, -8.03, 6.69], [-4.33, -5.54, 7.49], [0.0, -10.59, 7.8], [2.17, -8.8, 8.14], [-0.0, -12.92, 9.39], [0.0, -10.41, 10.72], [2.17, -8.57, 10.94], [-0.0, -6.71, 11.17], [2.17, -10.92, 12.49], [2.24, -8.34, 13.71], [-4.11, -6.36, 14.24], [-0.04, -11.62, 14.17], [0.01, -9.07, 15.16], [1.49, -1.89, 17.3], [0.23, -11.3, 16.95], [-3.67, -5.82, 17.05], [-2.38, -9.96, 29.15], [4.77, -5.25, 27.86], [-2.38, -9.96, 26.31], [4.77, -5.25, 24.84], [-2.38, -9.96, 23.36], [4.78, -5.24, 21.87], [-2.38, -9.94, 20.4], [4.77, -5.22, 18.92], [1.52, -1.88, 29.15], [2.17, -3.9, 27.86], [1.52, -1.88, 26.31], [2.17, -3.9, 24.84], [1.52, -1.88, 23.36], [2.17, -3.89, 21.86], [1.51, -1.87, 20.35], [2.18, -3.95, 18.9], [5.42, -7.26, 29.15], [-0.43, -2.56, 27.86], [5.42, -7.27, 26.31], [-0.43, -2.56, 24.84], [5.43, -7.26, 23.36], [-0.42, -2.55, 21.86], [5.44, -7.26, 20.4], [-0.48, -2.58, 18.87], [-1.08, -7.26, 29.15], [-0.43, -9.29, 27.86], [-1.08, -7.27, 26.31], [-0.43, -9.29, 24.84], [-1.08, -7.27, 23.36], [-0.43, -9.29, 21.87], [-1.07, -7.27, 20.41], [-0.42, -9.27, 18.9], [-3.68, -5.92, 29.15], [-3.03, -7.94, 27.86], [-3.68, -5.92, 26.31], [-3.03, -7.94, 24.84], [-3.68, -5.92, 23.36], [-3.04, -7.94, 21.86], [-3.7, -5.93, 20.4], [-2.99, -7.92, 18.86], [0.22, -11.3, 29.15], [-5.63, -6.59, 27.86], [0.22, -11.3, 26.31], [-5.63, -6.59, 24.84], [0.22, -11.31, 23.36], [-5.63, -6.6, 21.86], [0.23, -11.28, 20.38], [-5.65, -6.53, 18.82], [0.22, -4.57, 29.15], [0.87, -6.59, 27.86], [0.22, -4.57, 26.31], [0.87, -6.59, 24.84], [0.22, -4.57, 23.36], [0.87, -6.59, 21.88], [0.21, -4.57, 20.4], [0.9, -6.6, 18.94], [-2.38, -3.23, 29.15], [-1.73, -5.25, 27.86], [-2.38, -3.23, 26.31], [-1.73, -5.25, 24.84], [-2.38, -3.23, 23.36], [-1.73, -5.25, 21.87], [-2.39, -3.24, 20.41], [-1.76, -5.29, 18.91], [1.52, -8.61, 29.15], [2.17, -10.63, 27.86], [1.52, -8.61, 26.31], [2.17, -10.63, 24.84], [1.52, -8.61, 23.36], [2.17, -10.64, 21.88], [1.53, -8.62, 20.42], [2.21, -10.64, 18.9], [2.82, -5.92, 29.15], [3.47, -7.94, 27.86], [2.82, -5.92, 26.31], [3.47, -7.94, 24.84], [2.82, -5.92, 23.36], [3.48, -7.94, 21.88], [2.84, -5.93, 20.41], [3.5, -7.94, 18.93]], "relaxed_positions_A": [[4.33, -8.03, 6.69], [-0.0, -5.54, 7.49], [-2.17, -3.86, 7.8], [-0.0, -2.07, 8.14], [-2.17, -6.19, 9.39], [-2.17, -3.68, 10.72], [0.0, -1.84, 10.94], [4.33, -6.71, 11.17], [0.0, -4.19, 12.49], [0.07, -1.56, 13.72], [-0.16, -6.23, 14.39], [-2.18, -4.18, 14.4], [-2.37, -3.22, 16.97], [1.63, -8.6, 17.24], [-1.1, -7.21, 17.0], [0.14, -4.7, 17.22], [-4.34, -8.03, 6.69], [4.33, -5.54, 7.49], [2.17, -3.86, 7.8], [-2.17, -8.8, 8.14], [2.16, -6.19, 9.39], [2.17, -3.68, 10.72], [-2.17, -8.57, 10.94], [-4.34, -6.71, 11.17], [-2.17, -10.92, 12.49], [-2.03, -8.11, 13.61], [4.46, -6.79, 14.51], [2.31, -4.97, 14.31], [-4.15, -9.1, 14.92], [5.28, -7.19, 17.17], [2.8, -5.88, 16.94], [-2.33, -9.95, 17.16], [-0.0, -8.03, 6.69], [-4.33, -5.54, 7.49], [0.0, -10.59, 7.8], [2.17, -8.8, 8.14], [-0.0, -12.92, 9.39], [0.0, -10.41, 10.72], [2.17, -8.57, 10.94], [-0.0, -6.71, 11.17], [2.17, -10.92, 12.49], [2.27, -8.33, 13.74], [-4.11, -6.34, 14.26], [-0.0, -11.54, 14.18], [0.0, -9.01, 15.14], [1.45, -1.89, 17.36], [0.2, -11.28, 16.96], [-3.69, -5.83, 17.07], [-2.39, -9.95, 29.2], [4.76, -5.24, 27.92], [-2.39, -9.95, 26.36], [4.76, -5.24, 24.9], [-2.4, -9.95, 23.41], [4.76, -5.23, 21.91], [-2.4, -9.92, 20.43], [4.74, -5.2, 18.94], [1.51, -1.88, 29.2], [2.16, -3.9, 27.92], [1.51, -1.88, 26.36], [2.16, -3.9, 24.9], [1.51, -1.88, 23.4], [2.15, -3.89, 21.9], [1.5, -1.86, 20.38], [2.18, -3.96, 18.94], [5.41, -7.26, 29.2], [-0.44, -2.55, 27.92], [5.41, -7.26, 26.36], [-0.44, -2.55, 24.9], [5.41, -7.26, 23.41], [-0.44, -2.55, 21.9], [5.43, -7.25, 20.42], [-0.52, -2.58, 18.93], [-1.09, -7.26, 29.2], [-0.44, -9.28, 27.92], [-1.09, -7.26, 26.36], [-0.44, -9.28, 24.9], [-1.1, -7.26, 23.41], [-0.45, -9.28, 21.91], [-1.08, -7.26, 20.43], [-0.42, -9.26, 18.93], [-3.69, -5.91, 29.2], [-3.04, -7.94, 27.92], [-3.69, -5.92, 26.36], [-3.04, -7.94, 24.9], [-3.69, -5.92, 23.41], [-3.05, -7.94, 21.9], [-3.73, -5.94, 20.44], [-3.0, -7.9, 18.9], [0.21, -11.3, 29.2], [-5.64, -6.59, 27.92], [0.21, -11.3, 26.36], [-5.64, -6.59, 24.9], [0.21, -11.3, 23.41], [-5.65, -6.59, 21.9], [0.2, -11.28, 20.41], [-5.67, -6.51, 18.86], [0.21, -4.57, 29.2], [0.86, -6.59, 27.92], [0.21, -4.57, 26.36], [0.86, -6.59, 24.9], [0.2, -4.57, 23.4], [0.86, -6.59, 21.91], [0.2, -4.57, 20.42], [0.9, -6.61, 18.96], [-2.39, -3.22, 29.2], [-1.74, -5.24, 27.92], [-2.39, -3.22, 26.36], [-1.74, -5.24, 24.9], [-2.39, -3.23, 23.41], [-1.75, -5.25, 21.91], [-2.42, -3.24, 20.44], [-1.79, -5.28, 18.96], [1.51, -8.61, 29.2], [2.16, -10.63, 27.92], [1.51, -8.61, 26.36], [2.16, -10.63, 24.9], [1.51, -8.61, 23.41], [2.15, -10.64, 21.91], [1.52, -8.63, 20.46], [2.16, -10.65, 18.93], [2.81, -5.91, 29.2], [3.46, -7.94, 27.92], [2.81, -5.92, 26.36], [3.46, -7.94, 24.9], [2.81, -5.91, 23.41], [3.47, -7.94, 21.92], [2.82, -5.93, 20.45], [3.47, -7.93, 18.97]], "largest_force_eV_per_A": 0.076}, "notes_on_the_results": {"warnings": ["The joined cell has rearranged, moving an atom of Sn in AuSn by 3.4 Å, and another search could end elsewhere.", "The crystals have begun to react or mix, and the values include that. These atoms have lost at least half of their shortest bonds to their own crystal, and are bonded to the other: 1 Sn of AuSn (from Au to Ru).", "In the joined cell, through much of the slab of AuSn, some distances between neighbours have changed by about 0.4 Å beyond any strain, so it may no longer have the structure that is named."]}, "run_times": ["structure search with the learned potential PET-MAD and D3 (128 atoms): 299 s on 16 vCPUs (AMD EPYC).", "r²SCAN+rVV10 relaxation of a slab in our DFT code, 5 runs (48 to 128 atoms): 49 to 360 s each on 16 vCPUs (AMD EPYC, Intel Xeon).", "r²SCAN+rVV10 single point of a slab in our DFT code, 5 runs (48 to 128 atoms): 54 to 271 s each on 16 vCPUs (AMD EPYC, Intel Xeon)."]}